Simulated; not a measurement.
{"formula": "MoRhP", "space_group": "P-62m", "property": "Bader charges", "method": {"name": "r²SCAN, with Bader's analysis of the density", "program": "our DFT code", "known_error": "In our tests on over 100 crystals, our DFT code's and VASP's mean charges of an element differed by 0.01 e in the median, and by about 0.3 e at most, in perchlorates, where our DFT code's match a calculation with all the electrons."}, "notes": ["A Bader charge is not an oxidation state: in a salt it's usually smaller, and in an alloy it also counts how the atoms share the space.", "Our own script averages the atoms' charges, and gives any maximum of the density on a bond between two like atoms of a non-metal or metalloid to those atoms.", "Electrons between the atoms, as in an electride, count as an atom's unless the density has a maximum there."], "caution": "The crystal's structure or ground state is in some doubt; see the notes after the results.", "structure": {"cell": {"a": 6.017, "c": 3.903}, "sites": [["Mo", "3f", 0.3997, 0, 0], ["Rh", "3g", 0.7354, 0, 0.5], ["P", "1a", 0, 0, 0], ["P", "2d", "1/3", "2/3", 0.5]], "relaxed_in": "r²SCAN", "starting_structure": "a calculated one from the Alexandria database"}, "values": {"mean_charges_e": {"Mo": 0.88, "Rh": -0.39, "P": -0.49}, "mean_basin_volumes_Å3": {"Mo": 13.7, "Rh": 14.2, "P": 12.9}}, "ground_state": {"method": "r²SCAN", "program": "our DFT code", "energy_above_hull_meV_per_atom": 37, "magnetic_order": "none"}, "notes_on_the_results": {"notes": ["The remaining notes are on the crystal's structure and ground state.", "Another structure of this formula, one from the Materials Project in space group Pnma, lies 21 meV per atom below the crystal."]}, "run_times": {"this_property": ["Our DFT code, r²SCAN single point with Bader charges (9 atoms, 832 k-points): 60 s on 4 vCPUs (Intel Xeon)."]}}